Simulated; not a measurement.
{"formula": "YScAg2", "space_group": "P4/mmm", "property": "relaxed structure and formation energy", "method": {"name": "r²SCAN", "program": "dft", "known_error": "On alloys and other crystals with few anions or none in our tests, it missed measured formation enthalpies by 0.05 eV per atom and volumes by 1.5% on average. Its competing phases and elements may have used any of our builds. Put on one zero, their energies agreed within 0.13 meV per atom in nine of ten, but about one magnetic run in fifty ended in another state."}, "notes": ["A learned potential took the relaxation's first steps, and DFT finished it. No distortion of lower symmetry was looked for, except any that an order of spins or orbitals brings, so the crystal may be unstable against one.", "The hull is built from a list of measured and predicted phases of these elements, in the same method. Most of those were relaxed by a learned potential and then loosely by DFT, which in a few left the potential's cell as it was.", "In our tests the cohesive energies of 22 transition metals missed by 0.4 eV per atom on average, and a compound carries its elements' errors in proportion.", "The states at the Fermi level are averaged over about 0.1 eV.", "The formation energy is relative to hcp Y (ferromagnetic in r²SCAN, unlike the real metal; the moments lower that metal by about 40 meV per Y atom), hcp Sc (ferromagnetic in r²SCAN, unlike the real metal; the moments lower that metal by about 40 meV per Sc atom) and fcc Ag."], "structure": {"cell": {"a": 4.975, "c": 3.541}, "sites": [["Y", "1a", 0, 0, 0], ["Sc", "1c", 0.5, 0.5, 0], ["Ag", "2e", 0, 0.5, 0.5]], "relaxed_in": "r²SCAN", "before_relaxation": {"source": "a calculated one from the Alexandria database", "space_group": "P4/mmm", "cell": {"a": 5.028, "c": 3.526}, "sites": [["Y", "1a", 0, 0, 0], ["Sc", "1c", 0.5, 0.5, 0], ["Ag", "2e", 0, 0.5, 0.5]]}}, "values": {"formation_energy_eV_per_atom": -0.269, "energy_above_hull_meV_per_atom": 25, "cohesive_energy_eV_per_atom": 3.74, "band_gap_eV": 0.0, "states_at_fermi_level_per_eV_per_atom": 0.61, "unenhanced_sommerfeld_coefficient_mJ_per_K2_per_mol_of_atoms": 1.44, "density_g_per_cm3": 6.62, "volume_Å3_per_atom": 21.91, "magnetic_order": "none", "dimensions_of_bonding": 3, "is_polar": false, "nearest_neighbours_Å": {"Sc–Ag": 3.05, "Y–Ag": 3.05}, "neighbours": {"Y": "8 Ag at 3.05 Å, 4 Sc at 3.52 Å and 2 Y at 3.54 Å", "Sc": "8 Ag at 3.05 Å, 4 Y at 3.52 Å and 2 Sc at 3.54 Å", "Ag": "4 Y at 3.05 Å, 4 Sc at 3.05 Å and 6 Ag (4 at 3.52 and 2 at 3.54 Å)"}, "lowest_mixture_of_other_formulas": [{"formula": "ScAg", "space_group": "Pm-3m", "share_of_atoms": 0.5, "formation_energy_eV_per_atom": -0.266, "structure_is_from": "the Materials Project"}, {"formula": "YAg", "space_group": "Pm-3m", "share_of_atoms": 0.5, "formation_energy_eV_per_atom": -0.323, "structure_is_from": "the Materials Project"}], "energy_above_that_mixture_meV_per_atom": 25}, "notes_on_the_results": {"notes": ["Another structure of this formula, one from Alexandria in space group P4/mmm too but with its atoms arranged differently, lies 17 meV per atom below the crystal. That structure has a formation energy of −0.287 eV per atom and 21.8 Å³ per atom, and is listed with 4 atoms in its primitive cell. On its own mesh of k-points, that structure's gap is zero in r²SCAN.", "No lower state came from starting with parallel or opposed spins."]}, "run_times": {"relaxation_and_ground_state": ["The learned potential PET-MAD, first guess at the structure, which DFT may not use (4 atoms): 11 s on 4 vCPUs (Intel Xeon).", "r²SCAN single point, 11 runs: from 5 s (4 atoms, 384 k-points, light settings) to 22 s (8 atoms, 192 k-points, spin-polarised, light settings) on 4 vCPUs (Intel Xeon), summing to 1.9 min.", "r²SCAN relaxation (4 atoms, 432 k-points, 5 steps): 9 s on 4 vCPUs (Intel Xeon).", "r²SCAN relaxation (4 atoms, 2,420 k-points, 4 steps): 11 s on 16 vCPUs (Intel Xeon).", "r²SCAN single point with band energies (4 atoms, 504 k-points, bands at 249 k-points): 11 s on 4 vCPUs (Intel Xeon).", "Together these used 13 vCPU-minutes."]}}